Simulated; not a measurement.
{"formula": "CsCu3Sc2S5", "space_group": "Cmcm", "property": "refractive index and optical absorption", "method": {"name": "r²SCAN by independent particles, moved to HSE06's gap, without excitons, local fields, phonons or spin–orbit coupling", "program": "dft", "known_error": "In our tests on 54 crystals with direct gaps over 1.2 eV, it missed the refractive index measured below the gap by 3% on average, while Abbe numbers were about a quarter too high, and absorption near the edge was often only half the measured."}, "notes": ["The onsets share the error of HSE06's gap. In our tests on 80 compounds of Cu or Ag, HSE06 missed the measured gap by 0.35 eV on average, and was usually too narrow.", "The remaining notes are on the crystal's structure and ground state.", "r²SCAN puts Cu's and Ag's filled d levels too high, so such a compound's gap is typically 0.6 to 1.1 eV too narrow, and can close."], "values": {"refractive_index_at_long_wavelengths": 2.73, "electronic_permittivity": 7.44, "refractive_index_at_589_nm": 3.09, "refractive_index_at_589_nm_by_polarisation": {"along a": 3.02, "along b": 3.05, "along c": 3.21}, "birefringence_at_long_wavelengths": 0.101, "birefringence_at_589_nm": 0.192, "abbe_number": null, "onset_of_direct_absorption_at_1_per_μm_eV": 2.34, "onset_above_band_gap_eV": 0.2, "onset_of_direct_absorption_at_10_per_μm_eV": 2.71, "direct_absorption_at_589_nm_per_μm": 0, "efficiency_of_an_ideal_solar_cell_0.5_μm_thick_by_direct_absorption_percent": 14.9}, "structure": {"cell": {"a": 3.819, "b": 13.862, "c": 16.023}, "sites": [["Cs", "4c", 0, 0.0646, 0.25], ["Cu", "4c", 0, 0.3502, 0.25], ["Cu", "8f", 0, 0.418, 0.5392], ["Sc", "8f", 0, 0.1933, 0.5933], ["S", "4c", 0, 0.766, 0.25], ["S", "8f", 0, 0.1747, 0.0661], ["S", "8f", 0, 0.4322, 0.11]], "relaxed_in": "r²SCAN", "starting_structure": "a guess, made by putting other elements into another crystal's structure, and relaxing or resizing it with learned potentials"}, "ground_state": {"method": "r²SCAN", "program": "dft", "energy_above_hull_meV_per_atom": 3, "magnetic_order": "none"}, "notes_on_the_results": {"notes": ["Every transition is moved up by 0.83 eV, which makes the least direct gap 2.14 eV, as in HSE06. That is also its band gap.", "The transition across r²SCAN's least direct gap, at Γ, is forbidden or nearly so: its Kane energy 2|p|²/m is under 0.01 eV. The first transition at that point whose mean Kane energy is 1 eV or more lies 0.65 eV higher.", "The polarisations' onsets lie close together: their spread, from where one reaches 1 per μm to where all do, is 0.06 eV.", "Up to 9 eV, the mean ε₂, smoothed by 0.1 eV, has peaks of 9.1 at 3.2 eV and 6.8 at 8.2 eV.", "The mean index rises by 0.4599 from 656 to 486 nm, for an Abbe number of 4.6, which doesn't count, since the crystal absorbs at or near those wavelengths.", "Sunlight (AM1.5G) offers 11.7 mA/cm² above the band gap of 2.14 eV, of which a film 500 nm thick on a mirror, with no reflection at its front, absorbs 8.8. With only the radiative loss of a perfect absorber with that gap, a film's efficiency would be 14.9%."]}, "run_times": {"this_property": ["HSE06 single point with band energies (22 atoms, 40 k-points, bands at 4 k-points): 65 s on 32 vCPUs (Intel Xeon).", "r²SCAN single point with independent-particle optics (22 atoms, 48 k-points, 24-point k-mesh for the optics, 221 bands, k·p interpolation between the k-points): 4.0 min on 4 vCPUs (Intel Xeon).", "r²SCAN single point with independent-particle optics (22 atoms, 48 k-points, 1 k-point for the optics, 51 empty bands): 97 s on 4 vCPUs (Intel Xeon).", "Together these used 57 vCPU-minutes."]}}